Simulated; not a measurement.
{"title": "Ligand's substitution by a radical, on β-Si₃N₄(0001) with 6.0 NH₂ and 6.0 NH per nm²: first Si₂Cl₆ binds at N–H and loses Cl as HCl; and in this step the radical NH₂ replaces the grafted group's Cl, which leaves as a radical", "sort": "ligand's substitution by a radical", "process": "Steps of this sort occur in a plasma's half-cycle of atomic layer deposition. These molecules and this surface are one of many combinations that were calculated for comparison, and need not be a working process.", "equation": "N–Si(SiCl₃)Cl₂* + NH₂ → N–Si(SiCl₃)Cl(NH₂)* + Cl", "notation": "A star marks what is bound to the surface. The atoms before a grafted atom count the surface's hydrogens that its ligands have taken, and it may be bonded to more. SiCl₃ is trichlorosilyl.", "surface": "β-Si₃N₄(0001) with 6.0 NH₂ and 6.0 NH per nm², carrying the product of N–H* + Si₂Cl₆ → N–Si(SiCl₃)Cl₂* + HCl. Its Si atom is bonded to one NH of the face's own", "molecules": ["Si₂Cl₆, hexachlorodisilane (HCDS)", "NH₂, amino radical"], "series": [{"series": "on β-Si₃N₄(0001) with 6.0 NH₂ and 6.0 NH per nm²: first a precursor of Si binds at N–H and loses Cl as HCl; and in this step the radical NH₂ replaces the grafted group's Cl, which leaves as a radical", "what_changes": "the rest of the precursor", "here": "Si₂Cl₆"}, {"series": "on β-Si₃N₄(0001) with 6.0 NH₂ and 6.0 NH per nm²: first Si₂Cl₆ binds at N–H and loses Cl as HCl; and in this step the radical R replaces the grafted group's Cl, which leaves as a radical", "what_changes": "the radical R", "here": "NH₂"}], "method": {"slab": "The slab was cut from the bulk crystal, with five atomic planes. Its lowest layers are held at the bulk's places, and their cut bonds are capped with H. Its top was annealed with the learned potential PET-MAD-S 1.6, and r²SCAN+rVV10 then chose among several forms. The cell has r²SCAN+rVV10's own lattice constants. The crystal's own narrow channels run straight through the slab, to its held back. For this record DFT relaxed all but the 60 held atoms of the slab's 165 (Si₄₇N₆₉H₄₄Cl₅), in a periodic cell of 13.16 by 13.16 Å at 120° (1.50 nm²) that is 27.5 Å high. Any DFT that went into making the slab beforehand, as for its lattice constants, was done in our DFT code, another plane-wave PAW code.", "dft": "Plane-wave PAW DFT in VASP 6.6.1, with a cutoff of 500 eV, the Γ point alone, Gaussian smearing of 0.01 eV and a dipole correction. Each gas is one molecule in a box, at the same cutoff. The PAW datasets are VASP's Cl_h, H_GW, N_GW_new and Si, whose projectors are applied in real space on slabs. Structures were converged on r²SCAN+rVV10's own forces, to 0.03 eV/Å unless a doubt says otherwise, by our optimiser, in which a learned potential only chooses the next point. Each energy is then a single point from a fresh start, with its total moment held at a whole number. Where a closed shell on a slab had orbitals that polarise easily, or a narrow gap, a start with opposed moments was tried too, and a triplet if that won, if the gap was narrow or, in r²SCAN+rVV10, if one atom had filled and empty levels close together. A molecule with a small gap was tried at other total moments. Other methods began from r²SCAN+rVV10's moments, and on a slab kept an open shell's total. The lowest state is given, and that search can miss a lower one. The values in HSE06-D3(BJ), rev-vdW-DF2 and RPBE are such single points on r²SCAN+rVV10's structures, and not those methods' own minima or saddles. RPBE has no dispersion term, so can put a state that dispersion binds, as it does a large adsorbed molecule, far too high. Short launches in RPBE start each run, seed its spins, and print the charges of r²SCAN+rVV10's orbitals, which they then hold still. Their energies and forces, of which VASP can warn, aren't used.", "search": "Paths were searched with the potential PET-MAD (PET-MAD-S 1.6, learned from r²SCAN without spin), with D3(BJ) added. From 2 choices of reacting atoms it relaxed 224 poses with the bonds half made, tried to climb from 34 of them to saddles, and drove the bonds from 20 other starts, and found 4 paths, repeats included. 2 of the lowest paths were then tried in DFT. The record gives one that runs downhill from the gas if there is one, and otherwise the lowest, preferring those without side reactions. Each saddle has a negative curvature in DFT, and was followed down on both sides. A lower path, or another reaction altogether, may exist. Any barrier between the gas and the path's start wasn't searched for in DFT.", "clusters": "A value “on a cluster” is the slab's in HSE06-D3(BJ), plus the named method's less HSE06-D3(BJ)'s on H7Cl2N2Si2, which is cut from each structure around the reacting atoms, with H on its 4 cut bonds. A gas is its own cluster. Those runs are PySCF's, all-electron and scalar-relativistic (X2C), with density fitting and no counterpoise correction. The functionals are in x2c-TZVPPall with added diffuse functions, and the VV10 and rVV10 terms are evaluated on densities that were converged without them. CCSD(T) is on restricted Hartree–Fock orbitals in x2c-TZVPPall, with a frozen core, and without the empty natural orbitals that MP2 and HSE06 hardly fill. MP2 adds those orbitals and the step to x2c-QZVPPall with diffuse functions, without extrapolating. Whatever the cluster leaves out, such as most of a molecule's binding by dispersion, stays the hybrid's. As a test of the cut, the change from r²SCAN+rVV10 to HSE06-D3(BJ) in the barrier differs by 0.01 eV between cluster and slab, or 3% of that value. In six other cases, ωB97M-V's values on a cluster lay a mean 0.07 eV (6%) from its values on the whole slab in our DFT code, mostly binding more, and 0.19 eV (25%) for one adsorption.", "zero_point_terms": "They are harmonic, from the vibrations of 9 atoms at and around the reacting bonds, with all the others held. Each is for r²SCAN+rVV10's own states, and needn't suit a method whose value is between others. DFT's are from central differences of 0.03 Å, which soften the turning of an X–H, so that a free H₂'s or HF's reads up to about 200i cm⁻¹. "}, "known_errors": ["This sort of step hasn't been checked against measurements. Where 17 of our saddles' energies from the gas were set against experiments, mostly for small molecules on silicon and metals, r²SCAN+rVV10 was off by 0.38 eV on average (70% of their mean size), and too low in 16. On the same structures the error was 0.30 eV (55%) in rev-vdW-DF2, 0.28 eV (51%) in RPBE. These checks, and any counts of repeated searches, are from calculations in our DFT code, another code. On our DFT code's structures for 81 cases, VASP's barriers and energies differed from that code's by a mean 0.016 eV in r²SCAN+rVV10 (1.4% of their mean size), by 0.009 eV or less in HSE06-D3(BJ) and RPBE (under 1%), and by 0.031 eV in rev-vdW-DF2 (3%). In the 38 quickest of 64 cases that were repeated whole, r²SCAN+rVV10's values differed by a median 0.013 eV (1%). But three of those searches ended with another path or site, and had values up to fourfold, or 1.5 eV, apart.", "In 97 random steps of this kind, searched with one potential, a second search with twice the tries found a path more than 0.1 eV lower, or one with no barrier, in 16, where barriers averaged 0.9 eV. Three slower ones hadn't ended, and neither search can find a mechanism that wasn't among its routes.", "In our DFT code, a finer k-mesh moved barriers and reaction energies by under 0.01 eV on average (under 1%), and by 0.17 eV at most.", "Energies are electronic ones, extrapolated to no smearing, with no zero-point, thermal or entropy terms and no spin–orbit coupling. They hold for this slab and coverage, and the slab's size wasn't varied for this case."], "doubts": ["Some of these results are doubtful; see the notes after them."], "reacting_bonds": {"site_and_mechanism": "at the grafted Si", "bonds_to_form": ["Si159–N166"], "bonds_to_break": ["Si159–Cl164"]}, "outcome": "One saddle was found on the path. The path's largest rise is from the path's end to the products apart.", "values": [{"quantity": "barrier", "definition": "The energy of the saddle less that of the path's start.", "eV": {"r²SCAN+rVV10": 0.41, "CCSD(T) on a cluster": 0.53, "HSE06-D3(BJ)": 0.47, "rev-vdW-DF2": 0.33, "RPBE": 0.55, "ωB97M-V on a cluster": 0.47}, "agreement": "The slab's 3 methods with dispersion span 0.14 eV, or 34% of r²SCAN+rVV10's value.", "zero_point_term_to_add_eV": {"r²SCAN+rVV10": 0.04}}, {"quantity": "saddle's energy from the gas", "definition": "The energy of the saddle less that of the reactants apart. It's negative where the saddle lies below the gas's level.", "eV": {"r²SCAN+rVV10": 0.17, "CCSD(T) on a cluster": 0.32, "HSE06-D3(BJ)": 0.25, "rev-vdW-DF2": 0.11, "RPBE": 0.62, "ωB97M-V on a cluster": 0.25}, "agreement": "The slab's 3 methods with dispersion agree on the sign, and span 0.14 eV, or 82% of r²SCAN+rVV10's value. RPBE, without dispersion, has the same sign as r²SCAN+rVV10.", "zero_point_term_to_add_eV": {"r²SCAN+rVV10": 0.11}}, {"quantity": "reverse barrier", "definition": "The energy of the saddle less that of the path's end. In RPBE, another of the path's saddles or minima gives a larger value, which is the one given.", "eV": {"r²SCAN+rVV10": 1.54, "CCSD(T) on a cluster": null, "HSE06-D3(BJ)": 1.0, "rev-vdW-DF2": 1.71, "RPBE": 1.5, "ωB97M-V on a cluster": null}, "agreement": "The slab's 3 methods with dispersion span 0.71 eV, or 46% of r²SCAN+rVV10's value.", "zero_point_term_to_add_eV": {"r²SCAN+rVV10": -0.09}}, {"quantity": "largest rise", "definition": "Each method's own largest rise from one state to a later one, between the reactants and the products, among the states that it calculated. In r²SCAN+rVV10 it's from the path's end to the products apart.", "eV": {"r²SCAN+rVV10": 1.46, "CCSD(T) on a cluster": null, "HSE06-D3(BJ)": 0.8, "rev-vdW-DF2": 1.62, "RPBE": 0.97, "ωB97M-V on a cluster": null}, "agreement": "The slab's 3 methods with dispersion span 0.82 eV, or 56% of r²SCAN+rVV10's value.", "zero_point_term_to_add_eV": {"r²SCAN+rVV10": -0.04}}, {"quantity": "adsorption energy, with the surface already a radical", "definition": "The energy of intermediate 1 less that of the reactants apart. In that state the surface already has unpaired spins, so the gas isn't merely adsorbed. Only places near the reacting sites were searched.", "eV": {"r²SCAN+rVV10": -1.34, "CCSD(T) on a cluster": null, "HSE06-D3(BJ)": -0.74, "rev-vdW-DF2": -1.62, "RPBE": -0.88, "ωB97M-V on a cluster": null}, "agreement": "The slab's 3 methods with dispersion agree on the sign, and span 0.88 eV, or 66% of r²SCAN+rVV10's value. RPBE, without dispersion, has the same sign as r²SCAN+rVV10.", "zero_point_term_to_add_eV": {"r²SCAN+rVV10": 0.2}}, {"quantity": "reaction energy", "definition": "The energy of the products apart less that of the reactants apart. It's negative where the step releases energy. The surface after was relaxed from this path's end, and may not be in its lowest form.", "eV": {"r²SCAN+rVV10": 0.09, "CCSD(T) on a cluster": -0.06, "HSE06-D3(BJ)": 0.05, "rev-vdW-DF2": 0.0, "RPBE": 0.09, "ωB97M-V on a cluster": -0.03}, "agreement": "The slab's 3 methods with dispersion span 0.09 eV. RPBE, without dispersion, has the same sign as r²SCAN+rVV10. CCSD(T) on a cluster has the opposite sign to r²SCAN+rVV10.", "zero_point_term_to_add_eV": {"r²SCAN+rVV10": 0.15}}, {"quantity": "reaction energy before anything leaves", "definition": "The energy of the path's end less that of the reactants apart.", "eV": {"r²SCAN+rVV10": -1.37, "CCSD(T) on a cluster": null, "HSE06-D3(BJ)": -0.75, "rev-vdW-DF2": -1.61, "RPBE": -0.85, "ωB97M-V on a cluster": null}, "agreement": "The slab's 3 methods with dispersion agree on the sign, and span 0.86 eV, or 63% of r²SCAN+rVV10's value. RPBE, without dispersion, has the same sign as r²SCAN+rVV10.", "zero_point_term_to_add_eV": {"r²SCAN+rVV10": 0.2}}, {"quantity": "desorption energy of what leaves", "definition": "The energy of the products apart less that of the path's end. It includes the surface's relaxation afterwards, and no barrier to it was searched for.", "eV": {"r²SCAN+rVV10": 1.46, "CCSD(T) on a cluster": null, "HSE06-D3(BJ)": 0.8, "rev-vdW-DF2": 1.61, "RPBE": 0.95, "ωB97M-V on a cluster": null}, "agreement": "The slab's 3 methods with dispersion agree on the sign, and span 0.81 eV, or 55% of r²SCAN+rVV10's value. RPBE, without dispersion, has the same sign as r²SCAN+rVV10.", "zero_point_term_to_add_eV": {"r²SCAN+rVV10": -0.04}}], "rate_constants": {"about": "log₁₀ of rates in s⁻¹ over one saddle at one site, by harmonic transition-state theory. Each takes its method's energies, and r²SCAN+rVV10's quantum vibrations of the atoms that the zero-point terms cover, with those under 50 cm⁻¹ raised to that. The spread is that of the methods with dispersion. It isn't the whole error, since tunnelling, other paths, anharmonic motion and the other atoms' entropy are left out. None is given where a barrier is too low for the theory, or from a molecule that the method binds by under 3kT. They haven't been checked against measurements, and aren't rates of growth or etching.", "tables": [{"of": "From the gas over the saddle. It's for a free site and an ideal gas at 1 Torr, and holds while adsorbed molecules mostly desorb again. None is given where they would mostly fill the site.", "rates": [{"celsius": 100, "log10_per_second": {"r²SCAN+rVV10": null, "CCSD(T) on a cluster": -3.6, "HSE06-D3(BJ)": -2.6, "rev-vdW-DF2": null, "RPBE": -7.7, "ωB97M-V on a cluster": -2.6}}, {"celsius": 200, "log10_per_second": {"r²SCAN+rVV10": null, "CCSD(T) on a cluster": -2.5, "HSE06-D3(BJ)": -1.6, "rev-vdW-DF2": null, "RPBE": -5.6, "ωB97M-V on a cluster": -1.6}}, {"celsius": 300, "log10_per_second": {"r²SCAN+rVV10": -0.3, "CCSD(T) on a cluster": -1.7, "HSE06-D3(BJ)": -1.0, "rev-vdW-DF2": null, "RPBE": -4.3, "ωB97M-V on a cluster": -1.0}}, {"celsius": 400, "log10_per_second": {"r²SCAN+rVV10": 0.1, "CCSD(T) on a cluster": -1.1, "HSE06-D3(BJ)": -0.5, "rev-vdW-DF2": 0.5, "RPBE": -3.3, "ωB97M-V on a cluster": -0.5}, "spread_in_decades": 1.6}]}, {"of": "From the path's start over the saddle. The molecule can desorb instead, so this doesn't rank gases by how readily they react. Another stretch of the step rises by more than this barrier, so the whole step can be slower.", "rates": [{"celsius": 100, "log10_per_second": {"r²SCAN+rVV10": 5.6, "CCSD(T) on a cluster": 4.1, "HSE06-D3(BJ)": 4.9, "rev-vdW-DF2": 6.7, "RPBE": null, "ωB97M-V on a cluster": 4.9}, "spread_in_decades": 2.6}, {"celsius": 200, "log10_per_second": {"r²SCAN+rVV10": 6.9, "CCSD(T) on a cluster": 5.6, "HSE06-D3(BJ)": 6.3, "rev-vdW-DF2": 7.7, "RPBE": null, "ωB97M-V on a cluster": 6.3}, "spread_in_decades": 2.1}, {"celsius": 300, "log10_per_second": {"r²SCAN+rVV10": 7.6, "CCSD(T) on a cluster": null, "HSE06-D3(BJ)": null, "rev-vdW-DF2": 8.3, "RPBE": null, "ωB97M-V on a cluster": null}}]}, {"of": "Backwards from the path's end over the saddle. The molecule can desorb instead, so this doesn't rank gases by how readily they react.", "rates": [{"celsius": 100, "log10_per_second": {"r²SCAN+rVV10": -7.1, "HSE06-D3(BJ)": 0.2, "rev-vdW-DF2": -9.5, "RPBE": -6.2}, "spread_in_decades": 9.7}, {"celsius": 200, "log10_per_second": {"r²SCAN+rVV10": -2.9, "HSE06-D3(BJ)": 2.9, "rev-vdW-DF2": -4.8, "RPBE": -2.2}, "spread_in_decades": 7.7}, {"celsius": 300, "log10_per_second": {"r²SCAN+rVV10": -0.1, "HSE06-D3(BJ)": 4.6, "rev-vdW-DF2": -1.7, "RPBE": 0.4}, "spread_in_decades": 6.3}, {"celsius": 400, "log10_per_second": {"r²SCAN+rVV10": 1.8, "HSE06-D3(BJ)": 5.8, "rev-vdW-DF2": 0.4, "RPBE": 2.3}, "spread_in_decades": 5.4}]}]}, "notes": ["Si159–Cl164 parted between intermediate 1 and the path's end, along a rough scan that rose by 0.05 eV at most and stayed below the highest saddle.", "Where two minima follow each other on the path, the saddle between them wasn't located. They can differ in conformation or in bonding.", "A separate search over sites and conformers found no product of this equation alone that lies more than 0.05 eV below this path's.", "CCSD(T) on a cluster gave no energy for intermediate 1 and the path's end. A closed shell or a doublet on the cluster can't stand for the slab's spin.", "ωB97M-V on a cluster gave no energy for intermediate 1 and the path's end. A closed shell or a doublet on the cluster can't stand for the slab's spin.", "HSE06-D3(BJ)'s values, and any that build on them, are less sure for intermediate 1 and the path's end, where r²SCAN+rVV10's gap is under 0.3 eV, since exact exchange on so few k-points can open a false gap.", "HSE06-D3(BJ)'s exact exchange is on VASP's coarser grid (PRECFOCK = Fast). "], "states": {"about": "All of these are r²SCAN+rVV10's, unless a key names another method. An atom's number is its place in the cell, and a bonded neighbour is any atom within about 1.3 times the sum of the covalent radii, which at a saddle can be a mere contact. Energies count from the surface before the step, with any arriving gas far away. An imaginary wavenumber is from DFT's curvature along a direction that the optimiser's model gave, so its size is roughly a lower limit. Stiff vibrations are the harmonic ones above 1300 cm⁻¹, of the atoms around the reacting bonds alone. An atom's moment is that within its Voronoi cell. A slab's gap and edges are those of the whole thin slab at its k-points, surface states and underside included, so they aren't the material's own. Where a molecule has no bound empty level, its LUMO is a state of its box. The dipole is the whole cell's, and is positive where its positive end is on top. Bader's charges are from VASP's smooth valence density, in basins that critic2 found, and in tests lay up to 0.23 e from those of our DFT code (about 6% of Si's, and 10% of H's). Bader's charges are left out where their basins were doubtful, and on a slab with covalent bonds between like atoms, where their signs can mislead. Hirshfeld's are on another scale, and are usually several times smaller. ", "in_order": [{"state": "the surface before the step", "is": "a minimum", "lengths_Å": {"Si159–Cl164": 2.07}, "stiff_vibrations_per_cm": [3001], "bonded_neighbours_Å": {"Si159": "N134 1.67, Cl165 2.06, Cl164 2.07, Si161 2.34", "Cl164": "Si159 2.07"}, "hirshfeld_charges_e": {"Si159": 0.31, "Cl164": -0.08}, "gap_eV": {"r²SCAN+rVV10": 3.39, "HSE06-D3(BJ)": 4.24}, "band_edges_from_the_vacuum_eV": {"r²SCAN+rVV10": {"highest_filled": -4.96, "lowest_empty": -1.58}, "HSE06-D3(BJ)": {"highest_filled": -5.58, "lowest_empty": -1.34}}, "dipole_e_Å": 0.16}, {"state": "the arriving gas", "is": "a molecule of NH₂", "stiff_vibrations_per_cm": [1527, 3339, 3430], "bonded_neighbours_Å": {"N166": "H167 1.03, H168 1.03"}, "bader_charges_e": {"N166": -0.76}, "hirshfeld_charges_e": {"N166": -0.19}, "moments_muB": {"molecule": 1.0, "N166": 0.86}, "homo_lumo_gap_eV": {"r²SCAN+rVV10": 3.94, "HSE06-D3(BJ)": 5.16}}, {"state": "the path's start", "is": "a minimum", "energy_eV": -0.24, "lengths_Å": {"Si159–N166": 4.1, "Si159–Cl164": 2.05}, "stiff_vibrations_per_cm": [1522, 2998, 3254, 3424], "bonded_neighbours_Å": {"Si159": "N134 1.67, Cl164 2.05, Cl165 2.07, Si161 2.34", "Cl164": "Si159 2.05", "N166": "H168 1.03, H167 1.03"}, "hirshfeld_charges_e": {"Si159": 0.32, "Cl164": -0.07, "N166": -0.17}, "moments_muB": {"cell": 1.0, "N166": 0.85}, "gap_eV": {"r²SCAN+rVV10": 1.55, "HSE06-D3(BJ)": 2.6}, "dipole_e_Å": 0.16}, {"state": "the saddle", "is": "a saddle", "energy_eV": 0.17, "lengths_Å": {"Si159–N166": 2.69, "Si159–Cl164": 2.07}, "angles_deg": {"Cl164–Si159–N166": 76}, "stiff_vibrations_per_cm": [1510, 3006, 3237, 3428], "bonded_neighbours_Å": {"Si159": "N134 1.68, Cl164 2.07, Cl165 2.10, Si161 2.37", "Cl164": "Si159 2.07", "N166": "H168 1.03, H167 1.03"}, "bader_charges_e": {"Si159": 2.51, "Cl164": -0.75, "N166": -0.94}, "hirshfeld_charges_e": {"Si159": 0.33, "Cl164": -0.1, "N166": -0.15}, "moments_muB": {"cell": 1.0, "N166": 0.75}, "gap_eV": {"r²SCAN+rVV10": 1.25, "HSE06-D3(BJ)": 2.26}, "dipole_e_Å": 0.03}, {"state": "intermediate 1", "is": "a minimum", "energy_eV": -1.34, "lengths_Å": {"Si159–N166": 1.72, "Si159–Cl164": 2.33}, "stiff_vibrations_per_cm": [1548, 3291, 3511, 3611], "bonded_neighbours_Å": {"Si159": "N134 1.72, N166 1.72, Cl165 2.30, Cl164 2.33, Si161 2.36", "Cl164": "Si159 2.33", "N166": "H168 1.01, H167 1.01, Si159 1.72"}, "bader_charges_e": {"Si159": 2.59, "Cl164": -0.77, "N166": -1.65}, "hirshfeld_charges_e": {"Si159": 0.31, "Cl164": -0.2, "N166": -0.29}, "moments_muB": {"cell": 1.0}, "gap_eV": {"r²SCAN+rVV10": 0.0, "HSE06-D3(BJ)": 0.16}, "dipole_e_Å": -0.95}, {"state": "the path's end", "is": "a minimum", "energy_eV": -1.37, "lengths_Å": {"Si159–N166": 1.71, "Si159–Cl164": 2.97}, "stiff_vibrations_per_cm": [1538, 3363, 3481, 3582], "bonded_neighbours_Å": {"Si159": "N134 1.69, N166 1.71, Cl165 2.12, Si161 2.36", "Cl164": "none", "N166": "H167 1.01, H168 1.01, Si159 1.71"}, "bader_charges_e": {"Si159": 2.56, "Cl164": -0.77, "N166": -1.67}, "hirshfeld_charges_e": {"Si159": 0.34, "Cl164": -0.26, "N166": -0.29}, "moments_muB": {"cell": 1.0}, "gap_eV": {"r²SCAN+rVV10": 0.0, "HSE06-D3(BJ)": 0.18}, "dipole_e_Å": -0.83}, {"state": "the surface after the step", "is": "a minimum", "lengths_Å": {"Si159–N166": 1.7}, "stiff_vibrations_per_cm": [1573, 3166, 3476, 3601], "bonded_neighbours_Å": {"Si159": "N134 1.68, N166 1.70, Cl165 2.07, Si161 2.35", "N166": "H167 1.01, H168 1.01, Si159 1.70"}, "bader_charges_e": {"Si159": 2.69, "N166": -1.68}, "hirshfeld_charges_e": {"Si159": 0.35, "N166": -0.29}, "gap_eV": {"r²SCAN+rVV10": 3.59, "HSE06-D3(BJ)": 4.38}, "band_edges_from_the_vacuum_eV": {"r²SCAN+rVV10": {"highest_filled": -4.92, "lowest_empty": -1.33}, "HSE06-D3(BJ)": {"highest_filled": -5.54, "lowest_empty": -1.16}}, "dipole_e_Å": 0.19}, {"state": "the leaving gas", "is": "an atom of Cl", "bonded_neighbours_Å": {"Cl164": "none"}, "bader_charges_e": {"Cl164": 0.0}, "hirshfeld_charges_e": {"Cl164": 0.0}, "moments_muB": {"molecule": 1.0, "Cl164": 1.0}}]}, "structures": {"about": "Positions in Å of the reacting groups and the atoms that hold them, with the vacuum along +z. The slab is periodic in its plane, so two bonded atoms may be printed a cell apart. The minima and saddles are r²SCAN+rVV10's.", "the path's start": "N134 1.90 8.84 14.41; Si159 2.00 9.11 16.06; Si161 1.40 7.35 17.48; Cl164 3.84 9.74 16.70; Cl165 0.62 10.50 16.74; N166 2.47 13.12 16.76; H167 1.64 13.28 16.17; H168 2.13 13.20 17.72", "the saddle": "N134 1.90 8.88 14.46; Si159 1.87 9.01 16.14; Si161 1.14 7.14 17.39; Cl164 3.73 9.11 17.04; Cl165 0.28 10.17 16.88; N166 2.39 11.64 16.27; H167 1.78 12.35 15.84; H168 2.57 11.95 17.23", "the path's end": "N134 1.81 8.90 14.45; Si159 2.02 9.20 16.10; Si161 1.45 7.35 17.45; Cl164 4.41 7.55 15.51; Cl165 0.38 10.39 16.76; N166 3.30 10.23 16.59; H167 3.12 10.77 17.42; H168 4.20 9.77 16.64"}, "notes_on_the_results": {"doubts": ["In intermediate 1 the surface's own atoms have moments of 1.0 μB in all, where they had almost none. So an electron has already passed, or a bond has opened, and any value that counts from that state isn't from the unreacted gas.", "One of the potential's lowest adsorbed complexes reacted as DFT relaxed it, by this step or another, so there may be a way with no barrier, or a deeper well before the saddle.", "In intermediate 1 and the path's end the slab has no gap over its k-points, as where a carrier spreads through it, so its total moment is only the one that was imposed. "]}, "run_times": ["search for the lowest product with the learned potential PET-MAD and D3(BJ), 2 runs (167 to 168 atoms): 484 to 750 s each on 16 vCPUs (AMD EPYC).", "first guesses at the step's saddles with the learned potential PET-MAD and D3(BJ) (167 atoms): 1,108 s on 16 vCPUs (Intel Xeon).", "relaxations with a learned potential, and not DFT (165 atoms): 38 s on one shared H100.", "checks of the proposed structures with the learned potential PET-MAD and D3(BJ) (167 atoms): 63 s on 8 vCPUs (AMD EPYC).", "search for the step's paths with the learned potential PET-MAD and D3(BJ) (168 atoms): 9,681 s on 16 vCPUs (AMD EPYC).", "single points of a molecule or a capped cluster in HSE06-D3(BJ), ωB97M-V, r²SCAN+rVV10, in a triple-zeta basis, in PySCF, 6 runs (1 to 13 atoms): 10 to 230 s each on 8 vCPUs (AMD EPYC, Intel Xeon).", "CCSD(T) of a molecule or a capped cluster in a triple-zeta basis, with MP2 in a quadruple-zeta one, in PySCF, 4 runs (1 to 12 atoms): 10 to 78 s each on 8 vCPUs (AMD EPYC, Intel Xeon).", "CCSD(T) of a molecule or a capped cluster in a triple-zeta basis, with MP2 in a quadruple-zeta one, in PySCF, 2 runs (13 atoms): 577 to 882 s each on 16 vCPUs (AMD EPYC, Intel Xeon)."]}